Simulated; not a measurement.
{"formula": "C3H6AgClN4", "space_group": "Pnma", "property": "effective masses", "method": {"name": "r²SCAN+rVV10 without spin–orbit coupling or phonons, as the bare bands' conductivity masses, averaged over each edge's carriers at 300 K", "program": "The DFT code and BoltzTraP2 26.3.1"}, "notes": ["A carrier's mass is the harmonic mean over directions.", "The distance to the next band is the least at one k-point, among the states within 0.1 eV of the edge.", "Values are capped at 50 mₑ. A heavier mass is only rough, and the interpolation's noise can make it far too light.", "Coordinates of k are in the reciprocal axes of the conventional cell.", "The remaining notes are on the crystal's structure and ground state.", "r²SCAN+rVV10 puts Cu's and Ag's filled d levels too high, so such a compound's gap is typically 0.6 to 1.1 eV too narrow, and can close."], "caution": "Some of these results are doubtful; see the notes after them.", "values": {"electron_mass_mₑ": 3.8, "electron_masses_by_direction_mₑ": {"along a": 2.3, "along b": 5.2, "along c": 5.8}, "electron_density_of_states_mass_mₑ": 5.2, "effective_density_of_conduction_states_at_300_K_per_cm3": 3e+20, "conduction_bottom_at": "near k = (0, 0.33, 0)", "distance_to_the_next_conduction_band_eV": 0.0, "hole_mass_mₑ": 3.7, "hole_masses_by_direction_mₑ": {"along a": 1.6, "along b": 5.7, "along c": "over 50"}, "hole_density_of_states_mass_mₑ": 9.5, "effective_density_of_valence_states_at_300_K_per_cm3": 7.4e+20, "valence_top_at": "near k = (0.3, 0.46, 0)", "distance_to_the_next_valence_band_eV": 0.0}, "structure": {"cell": {"a": 6.886, "b": 6.206, "c": 15.028}, "sites": [["Ag", "4c", 0.0083, 0.25, 0.1577], ["C", "4c", 0.0241, 0.25, 0.0195], ["C", "4c", 0.1691, 0.25, 0.5289], ["C", "4c", 0.2639, 0.25, 0.8119], ["N", "4c", 0.1317, 0.25, 0.8869], ["N", "4c", 0.1887, 0.25, 0.9716], ["N", "4c", 0.378, 0.25, 0.5422], ["N", "4c", 0.4453, 0.25, 0.6246], ["H", "4c", 0.1415, 0.25, 0.4576], ["H", "4c", 0.1772, 0.25, 0.7517], ["H", "8d", 0.1087, 0.1054, 0.5593], ["H", "8d", 0.1471, 0.6045, 0.3149], ["Cl", "4c", 0.4265, 0.25, 0.1886]], "relaxed_in": "r²SCAN+rVV10", "starting_structure": "a measured one from the Crystallography Open Database"}, "ground_state": {"method": "r²SCAN+rVV10", "program": "dft", "energy_above_hull_meV_per_atom": 354, "magnetic_order": "none"}, "notes_on_the_results": {"notes": ["Holes, whose edge lies at a point near k = (0.3, 0.46, 0): 1.61 mₑ along a, 5.68 along b and 86 along c, with a harmonic mean of 3.70. Their density-of-states mass, with all bands and valleys, is 9.51 mₑ. At the edge's own wavevector, the next band lies 0.01 eV lower. Among the states within 0.1 eV of the edge, that vertical distance falls to zero."], "on_the_method": {"known_error": "We have no test on bands as narrow as its electrons' and holes', whose masses depend strongly on the functional, and whose real carriers often hop as small polarons."}}, "run_times": {"this_property": ["r²SCAN+rVV10 single point with band energies, 7 runs (60 atoms, 18 k-points): from 10 s (bands at 2 k-points) to 1.9 min (bands at 320 k-points) on 16 vCPUs, summing to 6.0 min.", "BoltzTraP2, band interpolation and Boltzmann transport (60 atoms, 8 bands, 599 irreducible k-points): 8 s on 4 vCPUs (AMD EPYC).", "Together these used 96 vCPU-minutes."]}}